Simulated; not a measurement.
{"formula": "Co3GaN", "space_group": "Pm-3m", "property": "Bader charges", "method": {"name": "r²SCAN, with Bader's analysis of the density", "program": "our DFT code", "known_error": "In our tests on over 100 crystals, our DFT code's and VASP's mean charges of an element differed by 0.01 e in the median, and by about 0.3 e at most, in perchlorates, where our DFT code's match a calculation with all the electrons."}, "notes": ["A Bader charge is not an oxidation state: in a salt it's usually smaller, and in an alloy it also counts how the atoms share the space.", "Our own script averages the atoms' charges, and gives any maximum of the density on a bond between two like atoms of a non-metal or metalloid to those atoms.", "Electrons between the atoms, as in an electride, count as an atom's unless the density has a maximum there.", "The remaining notes are on the crystal's structure and ground state.", "r²SCAN can give a metal moments that are too large, or that the real one lacks, and can choose the wrong order.", "r²SCAN puts the magnetic metals Cr, Fe and Co too low in energy beside many of their compounds, so this crystal's energy above the hull may be too high."], "structure": {"cell": {"a": 3.722}, "sites": [["Co", "3c", 0, 0.5, 0.5], ["Ga", "1a", 0, 0, 0], ["N", "1b", 0.5, 0.5, 0.5]], "relaxed_in": "r²SCAN", "starting_structure": "a calculated one from the Alexandria database"}, "values": {"mean_charges_e": {"Co": 0.35, "Ga": 0.3, "N": -1.35}, "mean_basin_volumes_Å3": {"Co": 10.4, "Ga": 12.9, "N": 7.6}}, "ground_state": {"method": "r²SCAN", "program": "our DFT code", "energy_above_hull_meV_per_atom": 180, "magnetic_order": "ferromagnetic"}, "run_times": {"this_property": ["Our DFT code, r²SCAN single point with Bader charges (5 atoms, 13×13×13 k-mesh, spin-polarised): 24 s on 4 vCPUs (AMD EPYC)."]}}